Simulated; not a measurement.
{"formula": "NbCoIr2", "space_group": "Amm2", "property": "orbital make-up of the electronic states", "method": {"name": "r²SCAN, with Löwdin's projections of the states", "program": "our DFT code", "known_error": "In our tests on 61 crystals, our DFT code and VASP agreed within 0.05 eV on a centre and 1 point on a share nine times in ten, but another choice of orbitals often changes a share by 10 to 60% of itself, and typically moves a centre by 0.1 eV, or by 0.3 for an early metal's d and 0.7 for a metal's p."}, "notes": ["Our DFT code projects the states on free atoms' orbitals, made orthogonal by Löwdin's method, and our own script averages over energy, so counts and shares are approximate.", "A shell's centre is the mean energy of the middle 80% of its filled states, over all its element's atoms, and its marks are the means around their 10% and 90% points. Its count includes its share of the bonds, so a formally empty shell has one too.", "Energies are from the Fermi level, and states are counted down to −12 eV, or −17 for Nb 4d. A shell may have gaps between its marks, so its centre is a mean and needn't be a level. Weight in a distant band can pull a mark far out, and the centre too.", "Densities of states are of both spins, and are converged to about 5%, except beside narrow peaks and in dips. Those at the Fermi level are averaged over about 0.1 eV, so beside a steep edge they take in its tail.", "The rest of the states lies in shells that aren't named, such as most elements' outer s, or in no orbital, as between the atoms. Most metals' empty p shells aren't projected on, so their neighbours' counts and shares take in part of that weight.", "These states are calculated without spin–orbit coupling, which would split Ir 5d.", "The remaining notes are on the crystal's structure and ground state.", "r²SCAN puts the magnetic metals Cr, Fe and Co too low in energy beside many of their compounds, so one that has been made can seem unstable, most of all where that element is among its competing phases.", "r²SCAN can give a metal moments that are too large, or that the real one lacks, and can choose the wrong order."], "structure": {"cell": {"a": 4.37, "b": 5.495, "c": 9.427}, "sites": [["Nb", "2a", 0, 0, 0], ["Nb", "2b", 0.5, 0, 0.3296], ["Co", "4d", 0, 0.2449, 0.7488], ["Ir", "2a", 0, 0, 0.5014], ["Ir", "2b", 0.5, 0, 0.8283], ["Ir", "4e", 0.5, 0.2461, 0.5875]], "relaxed_in": "r²SCAN", "starting_structure": "a calculated one from the Open Quantum Materials Database"}, "values": {"filled_shells": {"Nb 4d": {"electrons_per_atom": 4.2, "centre_eV": -3.26, "lower_mark_eV": -6.1, "upper_mark_eV": -0.8}, "Co 3d": {"electrons_per_atom": 7.7, "centre_eV": -2.27, "lower_mark_eV": -4.4, "upper_mark_eV": -0.7}, "Ir 5d": {"electrons_per_atom": 7.9, "centre_eV": -3.58, "lower_mark_eV": -6.0, "upper_mark_eV": -1.1}}, "states_at_the_fermi_level_per_eV_per_atom": 0.41, "mean_states_per_eV_per_atom_in_ranges_from_the_fermi_level": {"−1.5 to 0 eV": 1.06, "−0.3 to 0 eV": 0.43, "0 to 0.3 eV": 0.44, "0 to 1.5 eV": 0.65}, "shares_at_the_fermi_level_percent": {"Ir 5d": 43, "Co 3d": 29, "Nb 4d": 13, "the rest": 15}, "states_at_the_fermi_level_per_eV_per_atom_of_its_element": {"Nb 4d": 0.22, "Co 3d": 0.48, "Ir 5d": 0.35}}, "ground_state": {"method": "r²SCAN", "program": "our DFT code", "energy_above_hull_meV_per_atom": 10, "magnetic_order": "antiferromagnetic"}, "notes_on_the_results": {"notes": ["Within 1.5 eV of the Fermi level the density of states, per eV and atom and averaged over about 0.1 eV, is highest (1.57) at −1.25 eV. Within 1.5 eV of the Fermi level it is lowest (0.40) at −0.10 eV."]}, "run_times": {"this_property": ["Our DFT code, r²SCAN single point with density of states (16 atoms, 224 k-points, 1,260-point k-mesh for the density of states, spin-polarised): 6.8 min on 16 vCPUs (Intel Xeon)."]}}